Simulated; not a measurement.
{"material": "amorphous SiO₂/largely crystalline HfO₂ with an oxide layer of 75% Ge and 25% B", "family": "dipole layers between amorphous silica and largely crystalline hafnia", "design": {"dopant": "Ge", "codopant": "B", "share": 25}, "added_cations_1e14_per_cm2": {"B": 1.81, "Ge": 5.44}, "method": "Learned potentials made this structure. NEP89 quenched the two films, and PET-MAD relaxed them, and then, with every mass set to 25 u, melted the middle of the stack at 5000 K, held it at 3200 K for 4.5 ps, cooled it to 1400 K in 9 ps and then to 100 K, and relaxed it. r²SCAN at 500 eV (PAW, Γ point, dipole correction) then relaxed it for up to 12 steps, towards 0.12 eV/Å. Atoms tagged 0 stayed where the potentials put them, and those tagged 2 moved as one body. The undoped stacks' and crystalline oxides' values were calculated beforehand in the DFT code, with the same PAW files. A threshold shift is the vacuum step of a blank, which is the same stack with a layer of HfO₂, less this stack's.", "check_against_measurements": "This method missed its check: for six elements, differences between mean shifts were 0.32 V off, where 0.25 was allowed and predicting no change gives 0.44. That supports a large change's direction, and not its size. The other quantities are unchecked. No measured shift was compared for B. No measured shift was compared for Ge.", "limits": "There is no silicon channel, gate metal or fixed charge, and the layer was put at the interface by hand. The potentials have no explicit long-range electrostatics. PET-MAD's energies favour large dipoles more than r²SCAN's do, so it probably exaggerates differences between layers. The slab's free faces can set its gap. The melt's height is fixed by an assumed volume for each oxide, which the added thickness mostly repeats.", "note": "This is one small glass. Its step scatters from glass to glass by 0.6 to 1.2 V, depending on the layer, so only the mean of many is a prediction. A state's shares are as the DFT code divides it among the atoms, and another division would give other shares.", "zero_of_the_shifts": "The blank only adds HfO₂ to HfO₂, which should shift nothing, yet its vacuum step lies 0.26 ± 0.05 V from that of the stack with no layer, for an unknown cause. So the zero of these shifts is unsure by about that much, and those from the blank were mostly more negative than the measured ones. This layer's mean shift is negative from the blank and positive from the stack with no layer, so the calculation doesn't show which way it moves a threshold.", "threshold_shift_of_all_cells_V": {"mean": -0.161, "standard_error": 0.087, "cells": 124, "mean_from_the_stack_with_no_layer": 0.099}, "r2SCAN": {"vacuum_step_hafnia_less_silica_eV": 0.923, "slab_gap_eV": 2.893, "highest_filled_state_shares": {"Si": 0.0, "O": 0.95, "Hf": 0.05, "B": 0.0, "Ge": 0.0}, "lowest_empty_state_shares": {"Si": 0.06, "O": 0.61, "Hf": 0.07, "B": 0.0, "Ge": 0.26}, "threshold_shift_V": -1.32, "largest_force_left_eV_per_angstrom": 0.06, "dopants": {"B": {"effective_coordination_number": 2.92, "oxygen_bond_angstrom": 1.369, "share_of_its_oxygens_on_Si": 0.67, "share_of_its_oxygens_on_Hf": 0.5}, "Ge": {"effective_coordination_number": 3.95, "oxygen_bond_angstrom": 1.758, "share_of_its_oxygens_on_Si": 0.48, "share_of_its_oxygens_on_Hf": 0.38}}, "Si_O_Si_bridges": 37, "oxygens_on_one_Si": 22, "O_O_bonds": 0}, "structure_from_the_learned_potentials": {"cell_angstrom": [10.5, 10.5, 30.0], "elements": "Si O O Si Si Si Si O O Si Si O Si O O O O O O Si O O Si O O O O Si O Si O Si O O O O O O Si O O O Si O Si O Si Si O Si O Si Si O O Si O O O O O O O Si O Si O O O O O O O O O O Hf O O O O O O Hf Hf O Hf Hf Hf Hf O Hf O O Hf Hf Hf O O O O O O Hf Hf O O O O O O O Hf O O Hf O O O O O Hf O Hf O O O O O O O Hf O Hf O Hf Hf O O O Hf O Hf Hf O O O B Ge O O Ge B O O O Ge Ge Ge O O O O O O O Ge", "tags": "11100111110010101000110110011010100010101011100001110010100110110111010111121121121111111211121121112122112111212211122121112212122112112111221111111111111111111111111", "positions_angstrom": [[6.704, 7.13, 17.647], [4.117, 4.253, 10.786], [2.588, 10.384, 11.774], [3.596, 3.694, 6.62], [5.059, 10.08, 8.44], [8.978, 3.484, 11.978], [1.84, 6.299, 12.316], [6.64, 1.656, 13.805], [1.708, 6.755, 15.662], [0.338, 6.596, 14.863], [6.963, 6.134, 8.207], [6.933, 4.547, 8.498], [9.201, 9.919, 10.791], [4.485, 0.013, 5.229], [8.586, 4.503, 13.164], [4.47, 0.942, 7.743], [1.911, 9.268, 14.144], [0.477, 1.61, 7.887], [4.698, 9.013, 7.292], [1.615, 8.083, 7.078], [3.089, 5.5, 12.962], [10.122, 5.75, 9.36], [4.222, 6.594, 6.572], [10.377, 3.859, 11.288], [7.856, 3.539, 10.821], [10.227, 4.294, 7.229], [6.672, 10.283, 8.606], [3.741, 0.588, 10.885], [4.866, 1.103, 11.937], [5.058, 1.201, 6.226], [8.226, 9.902, 14.069], [3.952, 9.093, 5.828], [10.111, 0.173, 9.742], [4.401, 7.62, 5.292], [2.312, 8.982, 5.869], [0.42, 6.954, 7.006], [0.58, 6.159, 13.311], [8.428, 6.353, 7.504], [4.231, 3.13, 9.632], [5.656, 6.439, 7.315], [10.081, 9.466, 12.104], [4.059, 3.789, 8.167], [2.665, 9.093, 12.752], [7.87, 0.183, 11.375], [7.161, 3.229, 9.393], [4.502, 2.638, 5.776], [7.608, 0.792, 7.707], [0.862, 3.185, 7.704], [8.03, 2.126, 8.579], [7.475, 7.742, 10.873], [1.099, 6.15, 18.097], [0.606, 4.736, 10.159], [9.959, 5.845, 7.745], [2.048, 3.235, 6.603], [8.563, 8.627, 10.072], [10.395, 0.1, 8.14], [6.935, 6.765, 9.718], [1.39, 3.783, 9.13], [3.802, 5.15, 5.971], [4.334, 9.938, 9.874], [3.256, 1.88, 10.04], [8.996, 0.065, 7.278], [9.979, 0.738, 16.601], [4.4, 5.193, 12.044], [0.916, 9.347, 7.879], [0.228, 2.028, 15.909], [5.738, 2.544, 9.697], [6.198, 8.526, 11.536], [6.688, 1.162, 6.391], [1.673, 5.661, 10.869], [2.917, 7.122, 7.487], [8.271, 7.338, 12.299], [5.385, 6.163, 17.59], [1.54, 3.606, 20.177], [10.014, 5.409, 19.913], [6.811, 0.267, 24.771], [5.07, 4.096, 18.834], [4.114, 4.956, 15.602], [8.741, 6.043, 23.131], [10.069, 2.259, 19.379], [5.207, 10.374, 18.642], [10.005, 4.003, 22.389], [7.059, 4.583, 15.478], [8.303, 9.837, 16.5], [0.49, 4.168, 18.56], [3.172, 4.421, 17.787], [2.563, 9.356, 19.538], [3.069, 6.444, 17.169], [0.299, 2.355, 21.361], [5.338, 5.843, 23.64], [9.152, 7.516, 20.919], [5.709, 2.257, 21.749], [3.607, 0.115, 20.659], [3.651, 9.435, 23.599], [6.863, 10.31, 19.936], [10.376, 5.918, 21.871], [7.677, 7.621, 22.424], [4.342, 2.927, 20.295], [6.988, 8.126, 16.353], [3.594, 1.059, 16.744], [6.723, 4.845, 24.614], [4.174, 5.433, 20.105], [0.443, 7.544, 22.895], [5.571, 9.886, 23.58], [5.328, 8.772, 15.063], [6.32, 8.643, 21.186], [7.485, 2.71, 22.681], [6.125, 6.23, 21.786], [4.236, 10.47, 14.458], [0.836, 8.362, 20.009], [2.063, 2.506, 22.515], [1.621, 10.0, 17.786], [2.815, 0.578, 22.343], [6.136, 7.914, 23.751], [6.27, 0.038, 16.056], [10.038, 7.246, 18.955], [3.461, 7.994, 21.17], [6.456, 0.299, 21.963], [4.697, 4.13, 22.617], [6.616, 1.777, 20.034], [3.584, 6.575, 24.142], [3.073, 4.172, 21.463], [3.786, 8.464, 16.142], [2.416, 10.145, 15.872], [8.619, 9.301, 23.042], [9.963, 0.835, 22.486], [8.118, 6.293, 17.944], [8.976, 2.43, 24.72], [9.818, 5.532, 15.524], [1.912, 5.669, 22.108], [4.531, 1.321, 23.167], [10.13, 0.344, 18.802], [5.222, 2.715, 17.239], [8.253, 0.959, 23.601], [1.116, 3.076, 16.85], [10.259, 9.345, 21.762], [8.377, 4.086, 23.816], [9.503, 2.801, 15.182], [0.997, 0.396, 20.417], [8.951, 10.069, 20.227], [2.534, 7.702, 22.898], [1.53, 9.633, 22.647], [5.094, 7.262, 20.267], [3.284, 3.053, 16.19], [6.493, 8.074, 18.916], [4.047, 2.693, 14.371], [1.533, 1.407, 15.153], [5.074, 7.888, 11.953], [5.312, 0.913, 17.303], [3.47, 7.767, 18.65], [7.006, 4.462, 18.968], [8.706, 4.342, 14.901], [8.074, 4.869, 18.25], [9.192, 2.009, 12.65], [9.104, 4.159, 17.775], [7.94, 0.324, 18.095], [4.888, 1.393, 13.649], [7.926, 0.864, 12.974], [5.592, 5.22, 14.672], [4.807, 6.659, 11.469], [5.7, 6.941, 14.416], [9.908, 7.991, 14.727], [4.284, 8.575, 12.892], [9.51, 8.754, 17.683], [2.04, 7.85, 11.959], [5.54, 4.588, 13.021], [9.166, 8.519, 13.254]]}, "structure_after_r2SCAN": {"cell_angstrom": [10.5, 10.5, 30.0], "elements": "Si O O Si Si Si Si O O Si Si O Si O O O O O O Si O O Si O O O O Si O Si O Si O O O O O O Si O O O Si O Si O Si Si O Si O Si Si O O Si O O O O O O O Si O Si O O O O O O O O O O Hf O O O O O O Hf Hf O Hf Hf Hf Hf O Hf O O Hf Hf Hf O O O O O O Hf Hf O O O O O O O Hf O O Hf O O O O O Hf O Hf O O O O O O O Hf O Hf O Hf Hf O O O Hf O Hf Hf O O O B Ge O O Ge B O O O Ge Ge Ge O O O O O O O Ge", "tags": "11100111110010101000110110011010100010101011100001110010100110110111010111121121121111111211121121112122112111212211122121112212122112112111221111111111111111111111111", "positions_angstrom": [[6.762, 7.211, 17.666], [4.155, 4.292, 10.781], [2.592, 10.423, 11.77], [3.596, 3.694, 6.62], [5.059, 10.08, 8.44], [8.994, 3.506, 11.994], [1.862, 6.345, 12.302], [6.653, 1.722, 13.771], [1.745, 6.855, 15.672], [0.386, 6.678, 14.864], [6.963, 6.134, 8.207], [6.933, 4.547, 8.498], [9.216, 9.948, 10.795], [4.485, 0.013, 5.229], [8.62, 4.539, 13.168], [4.47, 0.942, 7.743], [1.97, 9.295, 14.146], [0.477, 1.61, 7.887], [4.698, 9.013, 7.292], [1.615, 8.083, 7.078], [3.104, 5.53, 12.939], [10.12, 5.743, 9.355], [4.222, 6.594, 6.572], [10.392, 3.872, 11.293], [7.878, 3.556, 10.821], [10.227, 4.294, 7.229], [6.672, 10.283, 8.606], [3.751, 0.619, 10.891], [4.871, 1.146, 11.934], [5.058, 1.201, 6.226], [8.187, 9.925, 14.04], [3.952, 9.093, 5.828], [10.132, 0.185, 9.738], [4.401, 7.62, 5.292], [2.312, 8.982, 5.869], [0.42, 6.954, 7.006], [0.616, 6.226, 13.311], [8.428, 6.353, 7.504], [4.246, 3.152, 9.644], [5.656, 6.439, 7.315], [10.085, 9.499, 12.111], [4.059, 3.789, 8.167], [2.694, 9.127, 12.742], [7.889, 0.235, 11.346], [7.174, 3.235, 9.404], [4.502, 2.638, 5.776], [7.608, 0.792, 7.707], [0.862, 3.185, 7.704], [8.03, 2.126, 8.579], [7.499, 7.766, 10.859], [1.171, 6.236, 18.114], [0.614, 4.744, 10.166], [9.959, 5.845, 7.745], [2.048, 3.235, 6.603], [8.586, 8.656, 10.062], [10.395, 0.1, 8.14], [6.957, 6.784, 9.704], [1.39, 3.783, 9.13], [3.802, 5.15, 5.971], [4.33, 9.964, 9.871], [3.263, 1.91, 10.042], [8.996, 0.065, 7.278], [10.011, 0.847, 16.653], [4.432, 5.239, 12.043], [0.916, 9.347, 7.879], [0.284, 2.096, 15.919], [5.748, 2.554, 9.692], [6.22, 8.562, 11.497], [6.688, 1.162, 6.391], [1.668, 5.697, 10.858], [2.917, 7.122, 7.487], [8.286, 7.366, 12.284], [5.452, 6.24, 17.592], [1.62, 3.702, 20.202], [10.091, 5.489, 19.927], [6.899, 0.351, 24.794], [5.136, 4.167, 18.869], [4.183, 5.042, 15.592], [8.829, 6.127, 23.154], [10.155, 2.353, 19.4], [5.263, 10.466, 18.654], [10.093, 4.087, 22.412], [7.116, 4.664, 15.477], [8.346, 9.937, 16.559], [0.557, 4.24, 18.587], [3.254, 4.507, 17.803], [2.643, 9.44, 19.566], [3.124, 6.541, 17.196], [0.386, 2.448, 21.395], [5.426, 5.927, 23.663], [9.235, 7.596, 20.941], [5.793, 2.35, 21.789], [3.707, 0.176, 20.696], [3.739, 9.518, 23.622], [6.928, 10.406, 19.965], [10.463, 5.998, 21.896], [7.765, 7.705, 22.448], [4.405, 3.002, 20.324], [7.042, 8.211, 16.378], [3.649, 1.136, 16.714], [6.811, 4.928, 24.637], [4.255, 5.515, 20.126], [0.531, 7.628, 22.918], [5.659, 9.97, 23.603], [5.403, 8.851, 15.083], [6.394, 8.729, 21.218], [7.573, 2.794, 22.704], [6.21, 6.311, 21.803], [4.301, 10.522, 14.453], [0.898, 8.47, 20.014], [2.151, 2.59, 22.538], [1.702, 10.07, 17.793], [2.903, 0.662, 22.366], [6.224, 7.998, 23.774], [6.324, 0.127, 16.077], [10.108, 7.332, 18.978], [3.537, 8.066, 21.183], [6.544, 0.383, 21.986], [4.785, 4.214, 22.64], [6.673, 1.869, 20.056], [3.672, 6.658, 24.166], [3.154, 4.254, 21.493], [3.86, 8.527, 16.143], [2.462, 10.205, 15.878], [8.707, 9.384, 23.065], [10.051, 0.919, 22.509], [8.183, 6.381, 17.964], [9.064, 2.514, 24.743], [9.872, 5.603, 15.511], [2.0, 5.753, 22.131], [4.619, 1.404, 23.19], [10.208, 0.428, 18.841], [5.274, 2.796, 17.247], [8.341, 1.043, 23.624], [1.194, 3.145, 16.838], [10.344, 9.43, 21.799], [8.465, 4.17, 23.839], [9.575, 2.879, 15.176], [1.093, 0.493, 20.425], [9.023, 10.169, 20.264], [2.622, 7.786, 22.921], [1.618, 9.717, 22.67], [5.179, 7.342, 20.308], [3.37, 3.159, 16.209], [6.552, 8.158, 18.933], [4.065, 2.765, 14.361], [1.528, 1.405, 15.138], [5.093, 7.932, 11.931], [5.352, 0.996, 17.309], [3.526, 7.852, 18.655], [7.075, 4.537, 18.972], [8.762, 4.408, 14.911], [8.141, 4.956, 18.259], [9.207, 2.031, 12.662], [9.177, 4.255, 17.774], [7.989, 0.408, 18.139], [4.9, 1.46, 13.648], [7.926, 0.898, 12.959], [5.66, 5.316, 14.671], [4.816, 6.703, 11.447], [5.782, 7.03, 14.386], [9.937, 8.059, 14.716], [4.312, 8.631, 12.856], [9.561, 8.858, 17.724], [2.072, 7.89, 11.932], [5.581, 4.667, 13.02], [9.158, 8.556, 13.257]]}, "run_times": ["melt and quench of 2 cells with the learned potential PET-MAD, 64 runs (167 atoms): 2,628 to 5,734 s each on 4 vCPUs (AMD EPYC, Intel Xeon).", "r²SCAN relaxation, 127 runs (167 atoms): 89 to 947 s each on 16 vCPUs (AMD EPYC, Intel Xeon).", "HSE06 single point, 4 runs (167 atoms): 550 to 1,149 s each on 16 vCPUs (AMD EPYC, Intel Xeon)."]}